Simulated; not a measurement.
{"formula": "Li10B14O25Cl2", "space_group": "F23", "property": "band gap under pressure", "method": {"name": "r²SCAN, from cells of slightly less and more volume with the shape and atoms relaxed, at 0 K", "program": "dft", "known_error": "In our tests of r²SCAN on nine mostly stiff crystals without moments, the gap's dE/d ln V was on average 1.0 eV from the measured one and its dE/dP 7 meV per GPa, though a soft crystal's error per GPa can be many times that."}, "notes": ["The remaining notes are on the crystal's structure and ground state.", "The gap in r²SCAN is typically 20 to 30% too narrow, by our tests."], "caution": "Some of these results are doubtful; see the notes after them.", "structure": {"cell": {"a": 12.093}, "sites": [["Li", "16e", 0.1153, 0.1153, 0.1153], ["Li", "24f", 0.2929, 0, 0], ["B", "16e", 0.3309, 0.3309, 0.3309], ["B", "16e", 0.8507, 0.8507, 0.8507], ["B", "24g", 0.5007, 0.25, 0.25], ["O", "4c", 0.25, 0.25, 0.25], ["O", "48h", 0.0677, 0.1507, 0.7719], ["O", "48h", 0.0702, 0.2316, 0.3477], ["Cl", "4a", 0, 0, 0], ["Cl", "4b", 0.5, 0.5, 0.5]], "relaxed_in": "r²SCAN", "starting_structure": "a calculated one from the Materials Project"}, "values": {"gap_slope_with_pressure_meV_per_GPa": null, "gap_slope_with_log_volume_eV": null, "least_direct_gap_slope_with_log_volume_eV": null, "hydrostatic_bulk_modulus_GPa": 107}, "ground_state": {"method": "r²SCAN", "program": "dft", "energy_above_hull_meV_per_atom": 0, "band_gap_eV": 7.06, "magnetic_order": "none"}, "notes_on_the_results": {"notes": ["With 2% less and more volume (steps of 0.02 in ln V), and the shape and atoms relaxed, the pressure changes by +2.22 and −2.05 GPa, which is a bulk modulus of 107 GPa.", "The r²SCAN gap changes by +34 meV when squeezed and by −52 meV when stretched. Those make no single slope. The squeezed side alone gives a dE/d ln V of −1.69 eV and the stretched side −2.62, and neither counts as a result.", "The least direct gap changes by +31 meV when squeezed and by −49 meV when stretched. Those make no single slope. The squeezed side alone gives a dE/d ln V of −1.57 eV and the stretched side −2.45, and neither counts as a result."]}, "run_times": {"this_property": ["r²SCAN relaxation in a fixed cell, 3 runs (51 atoms, 5×5×5 k-mesh): from 18 s (2 steps) to 34 s (5 steps) on 16 vCPUs (AMD EPYC), summing to 83 s.", "r²SCAN single point with band energies, 3 runs (51 atoms, 3×3×3 k-mesh, bands at 9 k-points): 8 to 10 s each on 16 vCPUs (AMD EPYC), summing to 28 s.", "Together these used 30 vCPU-minutes."]}}